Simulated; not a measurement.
{"material": "BaGa2H2", "space_group": "P-3m1 (164)", "method": "Plane-wave PAW DFT in our DFT code, on a perfect, fully ordered crystal, which may really be disordered, or stable only at another pressure or temperature. The main method, r²SCAN, relaxed it at 0 K within its space group, and searched its primitive cell for a lower electronic or magnetic state. Its Fermi surface is in r²SCAN, PBEsol, LAK (the meta-GGA of Lebeda, Aschebrock and Kümmel), HSE06 and r²SCAN with spin–orbit coupling, all from that structure and any moments, with no further search. Spin–orbit coupling is left out unless it's named. The interpolated bands were cut into sheets at a row of energies, for a thermal mean at 295 K, and Chambers's formula was summed over the electrons' semiclassical orbits on them, without magnetic breakdown. Except in any section on phonons, the scattering isn't calculated. Every state is assumed to have either the same mean free path λ or the same relaxation time, whose size then cancels from the weak-field Hall coefficient.", "definitions": "The Hall tensor R is that of E = (R B) × J, and is negative for electrons. Its mean is a third of its trace. The Hall density is 1/|eR|, from that mean, and counts the carriers only for a single round pocket. ρλ is the resistivity times an equal path, and its mean is that of the mean conductivity. The Hall mobility is the size of the mean R over the mean resistivity, so in an anisotropic metal it mixes directions. It's left out where the anisotropy is extreme, or puts it above the mobility for every choice of axes. The ballistic conductance is per area of the named plane. x lies along a, y in the plane of a and b, and z at right angles to both.", "tests": "Our tests, as shares of a Hall tensor's largest component (or of 0.5e-10 m³/C, if that is more), for assumed scattering: in the main method, finer meshes and sheets moved about 4,000 metals' tensors at 0 K by a median 0.3%, about one in 100 by over 10%, and the worst by 56%. Our own sum over the triangles stands in for the orbits where the usual sheets failed, where ρλ differs over tenfold between directions, or where the tensors at 0 and 295 K lie very far apart. In PBEsol, VASP with BoltzTraP2 repeated 131 cells of up to 8 atoms within a median 2.5% for equal paths and 5% for equal times, though a tenth were over about 20% off, and the worst 73%. The finer settings moved the mean transverse magnetoresistance at 100 T nm by a median 0.3% of itself and up to 20%, where it's over 0.001%. HSE06's k-mesh is twice as coarse as the others', and neither it nor the phonons' meshes were tested.", "lab_check": "Our Hall coefficients missed their lab check, which was fixed beforehand for equal paths. In 15 nonmagnetic compounds at room temperature, two of them silicides and none an aluminide, the main method's differed from the measured ones by a median 59%, with one sign wrong, and 5 of 14 elements' signs were wrong too. For equal times the compounds' differed by 57%, with no sign wrong. With the phonons' own scattering they differed by 39%, with no sign wrong, in the 14 that gave a value. Most of the measurements are of films or were read off figures, and three doubtful ones were left out. Other studies of three of our worst misses, which we looked for only afterwards, differ from those used by up to tenfold and lie nearer to ours, so these figures may overstate our errors up to twofold.", "doubts": ["Some of these results are doubtful; see the notes after them."], "with_the_phonons'_scattering": "Its phonons weren't calculated, so its stability is unchecked too.", "Hall_coefficient_at_295_K_for_assumed_scattering_1e-10_m3_C": {"r²SCAN": {"equal_mean_free_paths": {"field along a": -133.0, "field along c": 84.3, "mean": -60.7}, "equal_relaxation_times": {"field along a": -78.2, "field along c": 476.0, "mean": 107.0}}, "PBEsol": {"equal_mean_free_paths": {"field along a": -67.1, "field along c": 40.8, "mean": -31.2}, "equal_relaxation_times": {"field along a": -56.7, "field along c": 171.0, "mean": 19.4}}, "LAK": {"equal_mean_free_paths": {"field along a": -167.0, "field along c": 106.0, "mean": -75.8}, "equal_relaxation_times": {"field along a": -77.0, "field along c": 573.0, "mean": 140.0}}, "HSE06": {"equal_mean_free_paths": {"field along a": -216.0, "field along c": 131.0, "mean": -101.0}, "equal_relaxation_times": {"field along a": -89.0, "field along c": 772.0, "mean": 198.0}}, "r²SCAN with spin–orbit coupling": {"equal_mean_free_paths": {"field along a": -135.0, "field along c": 72.7, "mean": -65.7}, "equal_relaxation_times": {"field along a": -84.3, "field along c": 419.0, "mean": 83.6}}}, "its_mean_for_equal_paths": {"sign": "All 5 methods with a value have it negative, though they share that assumption.", "range_across_methods_1e-10_m3_C": 69.8, "as_percent_of_their_mean_size": 100.0, "equal_times_give_the_opposite_sign_in": ["r²SCAN", "PBEsol", "LAK", "HSE06", "r²SCAN with spin–orbit coupling"]}, "by_band_in_r²SCAN_for_equal_paths": {"about": "The bands near the Fermi level, upwards in energy, but for those with next to no part. Two that a screw axis sticks together on a face of the zone count as one.", "bands": [{"percent_of_the_conductivity": 8.3, "part_of_the_mean_Hall_coefficient_1e-10_m3_C": 39.4}, {"percent_of_the_conductivity": 35.8, "part_of_the_mean_Hall_coefficient_1e-10_m3_C": 66.8}, {"percent_of_the_conductivity": 55.9, "part_of_the_mean_Hall_coefficient_1e-10_m3_C": -167.0}]}, "magnetoresistance": {"about": "The rise of the resistivity in a field, in % and to no finer than 0.001, for equal paths. It depends only on the field times the path. A mean is over fields and currents along x, y and z. These values have no lab check.", "transverse_mean": {"r²SCAN": {"100 T nm": 3.4, "1000 T nm": 170.0}, "PBEsol": {"100 T nm": 2.4, "1000 T nm": 110.0}, "LAK": {"100 T nm": 3.8, "1000 T nm": 200.0}, "HSE06": {"100 T nm": 4.5, "1000 T nm": 230.0}, "r²SCAN with spin–orbit coupling": {"100 T nm": 3.3, "1000 T nm": 170.0}}, "longitudinal_mean": {"r²SCAN": {"100 T nm": 0.85, "1000 T nm": 21.0}, "PBEsol": {"100 T nm": 0.63, "1000 T nm": 19.0}, "LAK": {"100 T nm": 0.94, "1000 T nm": 21.0}, "HSE06": {"100 T nm": 1.1, "1000 T nm": 23.0}, "r²SCAN with spin–orbit coupling": {"100 T nm": 0.78, "1000 T nm": 21.0}}, "in_r²SCAN_at_100_T_nm": {"field along x": {"current along x": 0.87, "current along y": 2.7, "current along z": 2.3}, "field along y": {"current along x": 2.7, "current along y": 0.84, "current along z": 2.3}, "field along z": {"current along x": 5.3, "current along y": 5.3, "current along z": 0.85}}}, "Fermi_surface": {"r²SCAN": {"rho_lambda_1e-16_ohm_m2": {"along a": 167.0, "along c": 233.0, "mean": 184.0}, "mean_speed_1e5_m_s": 5.25, "ballistic_conductance_1e15_S_m2": {"(0001)": 0.0348, "(10-10)": 0.0436, "(11-20)": 0.0432, "(10-11)": 0.04}}, "PBEsol": {"rho_lambda_1e-16_ohm_m2": {"along a": 108.0, "along c": 142.0, "mean": 117.0}, "mean_speed_1e5_m_s": 5.59, "ballistic_conductance_1e15_S_m2": {"(0001)": 0.0568, "(10-10)": 0.0682, "(11-20)": 0.0673, "(10-11)": 0.0629}}, "LAK": {"rho_lambda_1e-16_ohm_m2": {"along a": 198.0, "along c": 282.0, "mean": 220.0}, "mean_speed_1e5_m_s": 5.04, "ballistic_conductance_1e15_S_m2": {"(0001)": 0.0289, "(10-10)": 0.0367, "(11-20)": 0.0364, "(10-11)": 0.0337}}, "HSE06": {"rho_lambda_1e-16_ohm_m2": {"along a": 237.0, "along c": 336.0, "mean": 263.0}, "mean_speed_1e5_m_s": 5.19, "ballistic_conductance_1e15_S_m2": {"(0001)": 0.0243, "(10-10)": 0.0306, "(11-20)": 0.0303, "(10-11)": 0.0281}}, "r²SCAN with spin–orbit coupling": {"rho_lambda_1e-16_ohm_m2": {"along a": 169.0, "along c": 235.0, "mean": 186.0}, "mean_speed_1e5_m_s": 5.14, "ballistic_conductance_1e15_S_m2": {"(0001)": 0.0346, "(10-10)": 0.0431, "(11-20)": 0.0427, "(10-11)": 0.0395}}}, "at_0_K": {"Hall_coefficient_1e-10_m3_C": {"r²SCAN": {"equal_mean_free_paths": {"field along a": -140.0, "field along c": 82.0, "mean": -65.8}, "equal_relaxation_times": {"field along a": -81.5, "field along c": 496.0, "mean": 111.0}}, "PBEsol": {"equal_mean_free_paths": {"field along a": -68.8, "field along c": 40.6, "mean": -32.3}, "equal_relaxation_times": {"field along a": -58.2, "field along c": 177.0, "mean": 20.1}}, "LAK": {"equal_mean_free_paths": {"field along a": -179.0, "field along c": 101.0, "mean": -85.7}, "equal_relaxation_times": {"field along a": -80.6, "field along c": 607.0, "mean": 149.0}}, "HSE06": {"equal_mean_free_paths": {"field along a": -235.0, "field along c": 122.0, "mean": -116.0}, "equal_relaxation_times": {"field along a": -93.8, "field along c": 827.0, "mean": 213.0}}, "r²SCAN with spin–orbit coupling": {"equal_mean_free_paths": {"field along a": -142.0, "field along c": 70.0, "mean": -71.1}, "equal_relaxation_times": {"field along a": -88.0, "field along c": 439.0, "mean": 87.7}}}, "largest_change_of_a_component_with_finer_meshes_and_sheets_in_r²SCAN": {"equal_mean_free_paths": {"1e-10_m3_C": 0.41, "percent_of_the_largest_component": 0.3}, "equal_relaxation_times": {"1e-10_m3_C": 1.9, "percent_of_the_largest_component": 0.4}}}, "copper_calculated_likewise": {"Hall_coefficient_at_295_K_1e-10_m3_C": {"with_the_phonons'_scattering": {"r²SCAN": -0.399, "PBEsol": -0.389, "RPBE": -0.477}, "equal_mean_free_paths": {"r²SCAN": -0.357, "PBEsol": -0.358, "LAK": -0.35, "HSE06": -0.375}, "equal_relaxation_times": {"r²SCAN": -0.452, "PBEsol": -0.453, "LAK": -0.444, "HSE06": -0.472}}, "transverse_magnetoresistance_at_100_T_nm_percent": {"r²SCAN": 0.027, "PBEsol": 0.027, "LAK": 0.027, "HSE06": 0.028}}, "structure_in_r²SCAN": {"conventional_cell": {"lengths_A": [4.5162, 4.5162, 4.9588], "angles_deg": [90.0, 90.0, 120.0]}, "primitive_vectors_A": [[4.5162, 0.0, 0.0], [-2.2581, 3.9112, 0.0], [0.0, 0.0, 4.9588]], "fractional_sites": [["Ba", 0.0, 0.0, 0.0], ["Ga", 0.3333, 0.6667, 0.4681], ["Ga", 0.6667, 0.3333, 0.5319], ["H", 0.3333, 0.6667, 0.1308], ["H", 0.6667, 0.3333, 0.8692]]}, "notes_on_the_results": {"doubts": ["In r²SCAN, LAK, HSE06 and r²SCAN with spin–orbit coupling its Fermi surface is small, so a slight shift of its bands or slight doping could change these values greatly.", "The mean Hall coefficient's sign depends on the scattering: r²SCAN's for equal paths is the opposite of that for equal times, and so may be wrong.", "In r²SCAN its bands' parts of the mean Hall coefficient for equal paths nearly cancel, so unequal scattering could change even its sign."]}, "run_times": ["r²SCAN relaxation of the crystal, with a search for lower electronic states, in our DFT code (5 atoms): 106 s on 32 vCPUs (Intel Xeon).", "r²SCAN Fermi sheets at 295 K, with their orbits in a magnetic field, in our DFT code (5 atoms): 50 s on 16 vCPUs (Intel Xeon).", "r²SCAN Fermi sheets at 0 K, with their orbits in a magnetic field, in our DFT code, 2 runs (5 atoms): 15 to 51 s each on 16 vCPUs (AMD EPYC 9755, Intel Xeon).", "PBEsol Fermi sheets at 295 K, with their orbits in a magnetic field, in our DFT code (5 atoms): 33 s on 16 vCPUs (AMD EPYC 9755).", "PBEsol Fermi sheets at 0 K, with their orbits in a magnetic field, in our DFT code (5 atoms): 12 s on 16 vCPUs (AMD EPYC).", "LAK Fermi sheets at 295 K, with their orbits in a magnetic field, in our DFT code (5 atoms): 34 s on 16 vCPUs (AMD EPYC 9755).", "LAK Fermi sheets at 0 K, with their orbits in a magnetic field, in our DFT code (5 atoms): 25 s on 16 vCPUs (Intel Xeon).", "HSE06 Fermi sheets at 295 K, with their orbits in a magnetic field, in our DFT code (5 atoms): 122 s on 16 vCPUs (Intel Xeon).", "HSE06 Fermi sheets at 0 K, with their orbits in a magnetic field, in our DFT code (5 atoms): 60 s on 16 vCPUs (AMD EPYC 9755).", "r²SCAN with spin–orbit coupling Fermi sheets at 295 K, with their orbits in a magnetic field, in our DFT code (5 atoms): 39 s on 16 vCPUs (AMD EPYC).", "r²SCAN with spin–orbit coupling Fermi sheets at 0 K, with their orbits in a magnetic field, in our DFT code (5 atoms): 39 s on 16 vCPUs (AMD EPYC)."]}